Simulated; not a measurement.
{"formula": "Pd6CuSe2", "space_group": "Fmmm", "property": "electric field gradients and quadrupole couplings", "method": {"name": "r²SCAN", "program": "dft", "known_error": "In our tests on 74 crystals, 83 quadrupole couplings of various elements lay typically 10% from the measured ones, and within 25% four times in five, though small ones can be far off."}, "notes": ["The gradients are for atoms at rest. Vzz is the tensor's principal value of largest size. A coupling is the size of eQVzz/h, for the isotope's tabulated quadrupole moment Q (Stone, IAEA, INDC(NDS)-0833, 2021). A site's number counts its element's sites in the structure's order."], "caution": "Some of these results are doubtful; see the notes after them.", "structure": {"cell": {"a": 4.249, "b": 9.555, "c": 13.571}, "sites": [["Pd", "8h", 0, 0.3428, 0], ["Pd", "16m", 0, 0.1561, 0.163], ["Cu", "4a", 0, 0, 0], ["Se", "8i", 0, 0, 0.3516]], "relaxed_in": "r²SCAN", "starting_structure": "a calculated one from the Alexandria database"}, "values": {"sites": {"Pd1": {"Vzz_1e21_V_per_m2": null}, "Pd2": {"Vzz_1e21_V_per_m2": null}, "Cu": {"Vzz_1e21_V_per_m2": -2.5, "asymmetry": 0.14, "Vzz_axis": "along b", "isotope": "63Cu", "quadrupole_coupling_size_MHz": 13.3, "highest_NQR_line_MHz": 6.66}, "Se": {"Vzz_1e21_V_per_m2": -3.19, "asymmetry": 0.69}}}, "ground_state": {"method": "r²SCAN", "program": "dft", "energy_above_hull_meV_per_atom": 98, "magnetic_order": "none"}, "notes_on_the_results": {"notes": ["In 10²¹ V/m², Vzz comes out as −5.88 (asymmetry 0.77) at Pd1 and −4.74 (asymmetry 0.11) at Pd2. That isn't given as a value, since it's what is left of large parts that cancel, on which our codes have disagreed.", "By Löwdin's projections, Cu's d orbitals hold 9.82 electrons, and dxy + dx²−y² − (dxz + dyz)/2 − dz² is −0.02, with z along the axis of Vzz. These counts move charge from anions to cations, so they compare only between sites with like neighbours, and to about 0.03 electron. A positive imbalance makes Vzz more positive, but uneven p orbitals, which aren't counted, often outweigh it.", "At Se, a coarser mesh of k-points may change the gradient by up to a quarter, or by 0.04 × 10²¹ V/m² where it is small."]}, "run_times": {"this_property": ["r²SCAN single point with electric field gradients, 2 runs (9 atoms): 18 s (1,536 k-points) and 33 s (3,600 k-points) on 16 vCPUs (Intel Xeon).", "r²SCAN single point (9 atoms, 768 k-points): 70 s on 4 vCPUs (Intel Xeon).", "Together these used 18 vCPU-minutes."]}}